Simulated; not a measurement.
{"formula": "NiF2", "space_group": "P4_2/mnm", "property": "relaxed structure and ground state", "method": {"name": "BEEF-vdW", "program": "VASP 6.6.1", "in_general": "The crystal is relaxed with density functional theory in VASP, a plane-wave PAW code, using BEEF-vdW, a nonlocal van der Waals functional that was trained on molecules, solids and surfaces, with spin. DFT starts from a learned potential's guess (PET-MAD or PET-OMat) where that lies near the starting structure, and from the starting structure too where the guess goes far. A few collinear magnetic orders are tried wherever a moment survives, and the relaxation keeps the starting symmetry unless such an order lowers it. All this is at 0 K, for perfectly ordered crystals, without zero-point energy, spin–orbit coupling or a Hubbard U. VASP gives the energies, forces and stresses, and our own optimiser moves the atoms and the cell, with the stress corrected for the finite cutoff."}, "structure": {"cell": {"a": 4.766, "c": 3.132}, "sites": [["Ni", "2a", 0, 0, 0], ["F", "4f", 0.3036, 0.3036, 0]], "relaxed_in": "BEEF-vdW", "starting_structure": "a measured one from the Crystallography Open Database", "before_relaxation": {"space_group": "P4_2/mnm", "cell": {"a": 4.65, "c": 3.084}, "sites": [["Ni", "2a", 0, 0, 0], ["F", "4f", 0.3036, 0.3036, 0]]}}, "values": {"volume_Å3_per_atom": 11.86, "density_g_per_cm3": 4.51, "formation_energy_eV_per_atom": -1.86, "band_gap_eV": 1.56, "least_direct_gap_eV": 1.59, "magnetic_order": "antiferromagnetic", "net_spin_moment_μB_per_formula_unit": 0.0, "largest_atomic_spin_moment_μB": 1.65}, "measured": ["Measured at an unlisted temperature: a = 4.650 Å and c = 3.084 Å (Costa et al., Acta Crystallographica B, 1993; COD 2100985). The relaxed volume is 6.7% larger. In the measured cell, the relaxed fractional coordinates put every atom within 0.01 Å of its measured place."], "notes_on_the_results": {"notes": ["Relaxed NiF₂: space group P4_2/mnm, 6 atoms in the primitive cell, 11.86 Å³ per atom, 4.51 g/cm³", "Neighbours: Ni has 6 F at 2.05 Å [NiF₆ octahedron, angles 80 to 100°]. F has 3 Ni at 2.05 Å. The shortest Ni–Ni distance is 3.13 Å.", "Formation energy: −1.860 eV per atom, from ferromagnetic fcc Ni (space group Fm-3m) and F₂ molecules.", "Magnetism: antiferromagnetic, with no net moment. Spins are parallel out to 3.13 Å, and opposed in all of the Ni–Ni pairs at 3.72 Å and in none at 4.77 Å. The spins form alternating (100) layers, 2.4 Å apart. The moments within atomic spheres, whose radii are about 0.4 of each atom's shortest bond and so grow with it, are Ni ±1.65, F ±0.04 μB.", "This is the lowest state found from ten collinear starts. On the structure relaxed from parallel spins, rougher runs with fewer k-points give the states these energies in meV per Ni, by the share of Ni–Ni pairs that are opposed: this order (none at 3.15 Å, all at 3.72 Å and none at 4.77 Å), −46; half at 3.15 Å, 3/4 at 3.72 Å and none at 4.77 Å, −38; all at 3.15 Å, half at 3.72 Å and half at 4.77 Å, −31; all at 3.15 Å, half at 3.72 Å and all at 4.77 Å, −31; parallel, 0. With each relaxed and with the full k-points, this state lies 47 meV per Ni below parallel spins. The list leaves out further states, from −29 up.", "Band gap (BEEF-vdW): 1.56 eV, indirect, from Γ to M. The least direct gap is 1.59 eV, at M."]}, "run_times": {"this_calculation": ["VASP, BEEF-vdW single point, 13 runs: from 11 s (6 atoms, 54 k-points, light settings) to 2.1 min (12 atoms, 32 k-points, spin-polarised, light settings) on 16 vCPUs, summing to 9.4 min.", "VASP, BEEF-vdW single point, 2 runs (24 atoms, 18 k-points, spin-polarised, light settings): 73 s to 2.0 min each on 32 vCPUs (AMD EPYC).", "The learned potential PET-OMat, finite-difference Hessian to precondition DFT's relaxation, 2 runs (6 atoms): 6 to 11 s each on 4 vCPUs (AMD EPYC).", "VASP, BEEF-vdW relaxation, 2 runs (6 atoms, spin-polarised, 3 steps): 59 s (72 k-points) and 1.8 min (300 k-points) on 16 vCPUs (Intel Xeon).", "VASP, BEEF-vdW single point with band energies (6 atoms, 300 k-points, bands at 150 k-points, spin-polarised): 79 s on 16 vCPUs (Intel Xeon).", "Together these used 5.4 vCPU-hours."]}}